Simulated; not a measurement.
{"formula": "HfRhCuZn", "space_group": "I-4m2", "property": "optical response and colour of a metal", "method": {"name": "r²SCAN", "program": "dft", "known_error": "In our tests on 21 metals, its reflectance near 633 nm missed the measured one by 4 percentage points in the median, but by 19 to 28 in copper, TiN and AuAl₂, and in an earlier test by 38 in VN."}, "notes": ["The spectrum is that of independent particles, without local fields or spin–orbit coupling. The free electrons' damping isn't calculated, but taken as 0.1 eV. The transitions between bands are smeared by 0.1 eV, and their lifetimes, which would smooth peaks and dips, are left out.", "A reflectance is a flat surface's at normal incidence, and the colour is that of its mirror reflection in daylight. They and ε are means over polarisations. The film is free-standing and has that mean ε, and the sunlight is AM1.5G. The sphere is far smaller than the wavelength, and a value for a range is a mean over photon energy. The dip is the lowest clear local minimum from 390 to 750 nm, and its place is only rough.", "r²SCAN puts the filled d bands of Cu too high, so any transitions from them begin too low, in a true metal by some tenths of an eV.", "The lowest plasmon is taken as the first energy at which ε₁ rises through zero with an ε₂ under 2, or under 5 if that zero is sharp. The strongest peak of energy loss can lie far higher. Over 8 eV ε₁ often grazes zero, so the plasmon can be many eV wide, and another zero could have counted. Its energy hasn't been tested against measurement."], "values": {"unscreened_plasma_energy_of_free_electrons_eV": 2.51, "least_unscreened_plasma_energy_over_polarisations_eV": 1.45, "polarisation_of_plasmon_and_onset": "across c", "lowest_plasmon_eV": 14.21, "interband_onset_eV": null, "reflectance_percent": {"450 nm": 45, "550 nm": 52, "633 nm": 55, "650 nm": 55}, "permittivity_at_633_nm": {"ε1": 3.6, "ε2": 25}, "dip_in_reflectance": {"wavelength_nm": 460, "reflectance_percent": 45}, "interband_ε2": {"0.5 eV": 64, "0.75 eV": 46, "1 eV": 37, "1.25 eV": 25, "1.5 eV": 25, "2 eV": 24, "3 eV": 19, "5 eV": 10}, "colour_CIELAB": {"L*": 77, "a*": 1, "b*": 6, "C*": 6}, "sunlight_absorbed_by_an_opaque_piece_percent": 45, "daylight_through_a_10_nm_film_percent": 22, "width_of_hyperbolic_range_eV": 0.0, "absorption_of_a_small_sphere_in_water_um2_per_um3": {"400 to 700 nm": 12, "700 to 1350 nm": 4.5}, "mean_interband_ε2_from_800_to_2500_nm": 37}, "structure": {"cell": {"a": 3.971, "c": 7.522}, "sites": [["Hf", "2a", 0, 0, 0], ["Rh", "2c", 0, 0.5, 0.25], ["Cu", "2d", 0, 0.5, 0.75], ["Zn", "2b", 0, 0, 0.5]], "relaxed_in": "r²SCAN", "starting_structure": "a calculated one from the Alexandria database"}, "ground_state": {"method": "r²SCAN", "program": "dft", "energy_above_hull_meV_per_atom": 102, "magnetic_order": "none"}, "notes_on_the_results": {"notes": ["The free electrons' plasma energy is 2.51 eV (2.9 across c and 1.4 along c). The plasmon is given for light polarised across c, where the crystal conducts best. That polarisation's ε₁ first rises through zero at 0.32 eV, but with an ε₂ of 69 that is too damped to count as a plasmon. The lowest zero that is sharp, or has little loss, is the plasmon at 14.21 eV.", "Up to 8 eV, the mean ε₂ of the transitions between bands has local peaks of 66 at 0.5 eV and 14 at 4.6 eV. For light polarised across c, the ε₂ of the transitions between bands is already over 1 at 0.3 eV, the lowest energy that is looked at, so no onset is given. A clear window, in which it stays under 1 just above the plasmon, is looked for only where the plasmon lies under 5 eV.", "At 633 nm, depending on the polarisation, it reflects 54% across c and 56% along c, a contrast of 2 points.", "Between 0.5 and 5 eV, a small sphere of it in water absorbs with its most prominent peak at 3.84 eV, where its cross-section for each volume is 38 μm² per μm³ and ε is −2.5 + 8.6i for the polarisation that absorbs most. By 5 eV that cross-section has risen further, to 53. The sphere's plasmon needs ε₁ near −3.5 and a small ε₂.", "From 3.06 eV to 3.49 eV, ε₁ is negative for one polarisation and positive for another, and that is the widest of several such stretches. But to count as hyperbolic it has to be larger in size than ε₂ in both, and no such range is 0.05 eV wide. Within that stretch it comes nearest at 3.32 eV, where ε is 2.6 + 16i across c and −7.1 + 21i along c."]}, "run_times": {"this_property": ["r²SCAN single point with independent-particle optics (4 atoms, 972 k-points, 486-point k-mesh for the optics, 67 bands, k·p interpolation between the k-points): 40 s on 4 vCPUs (Intel Xeon)."]}}